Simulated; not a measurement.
{"material": "amorphous Al₀.₈La₀.₂O₁.₅ on 4H-SiC", "family": "amorphous insulators on GaN and silicon carbide", "design": {"channel": "4H-SiC", "host": "Al", "guest": "La", "share": 0.2, "nitrogen": 0}, "what": "one cell of amorphous Al₀.₈La₀.₂O₁.₅", "formula": "Al37La9O69", "method": "Quenched from the melt with the learned potential PET-MAD, which also gave the vibrations, and relaxed with its cell in r²SCAN (our DFT code). The gap with vibrations is from one snapshot, so its difference from the gap at rest is noisy. A gap is at Γ. It passes over one filled level for every 20 anions, and up to as many empty ones that are spread over fewer than ten atoms. Our DFT code is version 0.2.0, and VASP is version 6.6.1, in our patched build r10. PET-MAD gives forces in two ways, as the gradient of its energy and by a quicker direct prediction, which needn't agree with it. This cell was quenched with the gradient, and the glasses in the method's own check against measurements with the direct forces. The optical permittivity is from r²SCAN in VASP.", "check_against_measurements": {"summary": "Barriers for holes were compared with 18 photoemission values from three groups, mostly of simple oxides on GaN. A change of insulator within one group's values was 0.63 eV off, against 1.03 eV for predicting no change, but among the metal oxides alone it was hardly better than predicting no change. Barriers for electrons failed the same check (1.6 eV off, no better than no change), and oxynitrides, the interface's own dipole and the other properties are unchecked.", "properties": {"barrier for holes": {"bar": "missed, with an error in a change of 0.63 eV, where 0.5 was allowed and predicting no change gives 1.03", "least_change_taken_as_resolved": "0.65 eV"}}, "failed": {"barrier for electrons": "an error in a change of 1.63 eV, against a bar of 0.50 and 1.60 for predicting no change"}}, "known_limit": "Against 12 measured cases on GaN and SiC, ten of this method's conduction edges were within about 0.8 eV, as often high as low. MgO's was about 3 eV too low, and that of an oxide of Al and Ti 1.5 eV too high. So a change in the barrier for electrons between insulators was no better than predicting none.", "caveats": ["By our own rule, a cell is partly crystallised if its cations' strongest Bragg peak is over half a perfect crystal's. Glassy ones have 0.15 to 0.4 of it, and some lie between.", "The hybrid's gaps of these glasses can miss those of real films by about 2 eV either way. Silica's is 9.9 eV against a measured 8.9 (Afanas'ev and Stesmans, 2000), and MgO's barriers on GaN are 2.3 eV for holes and 0.1 for electrons, against a measured 1.2 and 2.8 (Supardan and colleagues, 2019)."], "quench_ps": 13.8, "partly_crystallised": false, "density_g_cm3": 3.707, "optical_permittivity_zz": 2.963, "gap_ev": {"r2scan": 4.19, "hse06": 5.253, "dielectric_dependent_pbe0": 6.831, "dielectric_dependent_pbe0_with_vibrations": 6.698}, "cations": {"Al": {"anions_around": 4.459, "median_bond_angstrom": 1.792}, "La": {"anions_around": 7.0, "median_bond_angstrom": 2.518}}, "largest_force_left_ev_angstrom": 0.042, "structure_from_learned_potential": {"lattice_angstrom": [[11.482, 0.0, 0.0], [0.0, 11.482, 0.0], [0.0, 0.0, 11.482]], "sites_fractional": [["O", 0.8477, 0.0511, 0.2415], ["O", 0.0574, 0.9301, 0.7151], ["O", 0.8772, 0.5971, 0.9119], ["O", 0.6907, 0.8773, 0.1952], ["Al", 0.0921, 0.0748, 0.7309], ["Al", 0.0797, 0.9999, 0.9455], ["Al", 0.7545, 0.3664, 0.4109], ["Al", 0.3286, 0.5953, 0.3033], ["O", 0.0234, 0.471, 0.1412], ["La", 0.6855, 0.5599, 0.9481], ["O", 0.2982, 0.1106, 0.4141], ["Al", 0.2819, 0.0333, 0.5432], ["La", 0.0361, 0.565, 0.5015], ["O", 0.5204, 0.8376, 0.79], ["Al", 0.4936, 0.332, 0.9903], ["Al", 0.7156, 0.031, 0.1667], ["Al", 0.3847, 0.5151, 0.8201], ["O", 0.3904, 0.3712, 0.8742], ["O", 0.7283, 0.1191, 0.0314], ["Al", 0.4445, 0.0876, 0.347], ["O", 0.9019, 0.3666, 0.3362], ["Al", 0.6523, 0.314, 0.7777], ["O", 0.671, 0.7155, 0.3972], ["Al", 0.8814, 0.4352, 0.1909], ["O", 0.1971, 0.1298, 0.6291], ["O", 0.2652, 0.8346, 0.1404], ["Al", 0.8002, 0.0865, 0.894], ["La", 0.5711, 0.633, 0.647], ["O", 0.2474, 0.5593, 0.1728], ["O", 0.7582, 0.2121, 0.3774], ["O", 0.6971, 0.4576, 0.7337], ["O", 0.718, 0.9554, 0.4465], ["O", 0.5368, 0.147, 0.4656], ["Al", 0.8809, 0.2054, 0.2798], ["O", 0.8821, 0.3358, 0.5861], ["O", 0.6687, 0.4485, 0.3062], ["O", 0.9751, 0.1402, 0.6613], ["O", 0.5291, 0.2551, 0.7044], ["O", 0.7603, 0.4427, 0.0875], ["Al", 0.3594, 0.3515, 0.3444], ["Al", 0.6168, 0.7677, 0.1156], ["Al", 0.5261, 0.2775, 0.5505], ["O", 0.3934, 0.348, 0.4976], ["La", 0.0575, 0.6342, 0.9863], ["O", 0.8613, 0.2721, 0.1442], ["O", 0.6736, 0.7689, 0.9738], ["O", 0.0943, 0.744, 0.5723], ["O", 0.375, 0.7378, 0.3154], ["Al", 0.4864, 0.1643, 0.1474], ["O", 0.5113, 0.5994, 0.8326], ["Al", 0.8893, 0.6595, 0.7737], ["Al", 0.3161, 0.482, 0.0489], ["La", 0.2, 0.1402, 0.2173], ["O", 0.1014, 0.9214, 0.2896], ["O", 0.4794, 0.8266, 0.1005], ["O", 0.3872, 0.0094, 0.6543], ["O", 0.1346, 0.8533, 0.9616], ["O", 0.0947, 0.0264, 0.0939], ["Al", 0.1276, 0.7961, 0.7129], ["Al", 0.3857, 0.8217, 0.4416], ["O", 0.7772, 0.2197, 0.8003], ["Al", 0.1057, 0.8378, 0.4406], ["O", 0.8796, 0.8359, 0.3224], ["Al", 0.8438, 0.2109, 0.6622], ["O", 0.9966, 0.9501, 0.4787], ["O", 0.2378, 0.3545, 0.0825], ["O", 0.8612, 0.5939, 0.257], ["O", 0.7874, 0.5209, 0.4736], ["Al", 0.5632, 0.4695, 0.1935], ["O", 0.4318, 0.4767, 0.2868], ["O", 0.2018, 0.3487, 0.318], ["O", 0.4429, 0.1844, 0.9991], ["Al", 0.7974, 0.4607, 0.6152], ["Al", 0.7294, 0.5885, 0.3405], ["O", 0.9021, 0.5629, 0.6602], ["O", 0.654, 0.3566, 0.533], ["Al", 0.6861, 0.1031, 0.4582], ["O", 0.4498, 0.7753, 0.5702], ["O", 0.5798, 0.3028, 0.1328], ["O", 0.1583, 0.4123, 0.5832], ["O", 0.736, 0.9715, 0.8177], ["Al", 0.4075, 0.8629, 0.6903], ["Al", 0.9538, 0.7177, 0.2619], ["La", 0.3387, 0.7883, 0.9555], ["Al", 0.3925, 0.8801, 0.2154], ["Al", 0.158, 0.4276, 0.1911], ["Al", 0.2989, 0.4632, 0.5545], ["O", 0.7553, 0.7429, 0.7428], ["O", 0.283, 0.5762, 0.9282], ["O", 0.3781, 0.5229, 0.6681], ["La", 0.8598, 0.9369, 0.6251], ["Al", 0.7278, 0.8454, 0.3449], ["O", 0.378, 0.04, 0.1878], ["O", 0.0698, 0.7027, 0.3598], ["Al", 0.961, 0.9819, 0.3281], ["O", 0.1777, 0.0871, 0.8592], ["O", 0.251, 0.8886, 0.4884], ["O", 0.7549, 0.1116, 0.5946], ["O", 0.4531, 0.9313, 0.36], ["O", 0.016, 0.1453, 0.3342], ["Al", 0.1196, 0.8761, 0.1366], ["La", 0.0758, 0.249, 0.5035], ["O", 0.6186, 0.6213, 0.166], ["O", 0.2777, 0.8068, 0.7531], ["O", 0.6347, 0.3352, 0.9275], ["Al", 0.6677, 0.839, 0.839], ["O", 0.4695, 0.4728, 0.0589], ["O", 0.9476, 0.0525, 0.8925], ["Al", 0.7253, 0.2877, 0.067], ["La", 0.3584, 0.1698, 0.8056], ["O", 0.4119, 0.232, 0.2691], ["O", 0.59, 0.0883, 0.2321], ["O", 0.2697, 0.5563, 0.4379], ["O", 0.0329, 0.7086, 0.795], ["O", 0.0124, 0.7613, 0.1296]]}, "structure_after_r2scan": {"lattice_angstrom": [[11.196, -0.072, -0.119], [-0.072, 11.454, 0.064], [-0.119, 0.064, 11.712]], "sites_fractional": [["O", 0.8538, 0.0538, 0.2397], ["O", 0.0551, 0.93, 0.713], ["O", 0.8738, 0.5877, 0.9079], ["O", 0.7047, 0.8746, 0.1916], ["Al", 0.0826, 0.0755, 0.7428], ["Al", 0.0861, 0.996, 0.947], ["Al", 0.7632, 0.3662, 0.4137], ["Al", 0.3398, 0.5994, 0.3023], ["O", 0.0191, 0.4778, 0.1406], ["La", 0.6786, 0.5596, 0.9451], ["O", 0.2815, 0.1141, 0.4252], ["Al", 0.2727, 0.0305, 0.5516], ["La", 0.0201, 0.5619, 0.4976], ["O", 0.5101, 0.8555, 0.8101], ["Al", 0.4878, 0.3266, 0.9917], ["Al", 0.7242, 0.0285, 0.1575], ["Al", 0.3777, 0.513, 0.821], ["O", 0.3909, 0.3675, 0.8717], ["O", 0.7406, 0.1169, 0.0233], ["Al", 0.4241, 0.0917, 0.3578], ["O", 0.9089, 0.3685, 0.3363], ["Al", 0.6513, 0.311, 0.7815], ["O", 0.6695, 0.7165, 0.3939], ["Al", 0.876, 0.4398, 0.1949], ["O", 0.1959, 0.1291, 0.6416], ["O", 0.2682, 0.8333, 0.14], ["Al", 0.8085, 0.0877, 0.8871], ["La", 0.5647, 0.62, 0.6417], ["O", 0.2526, 0.5665, 0.1733], ["O", 0.7632, 0.2113, 0.3805], ["O", 0.6924, 0.4535, 0.7338], ["O", 0.7211, 0.9554, 0.4397], ["O", 0.5334, 0.1497, 0.4626], ["Al", 0.8824, 0.2086, 0.2797], ["O", 0.8774, 0.3343, 0.5771], ["O", 0.6753, 0.443, 0.3058], ["O", 0.9708, 0.1372, 0.656], ["O", 0.5302, 0.2531, 0.6999], ["O", 0.7442, 0.444, 0.0947], ["Al", 0.364, 0.3579, 0.3432], ["Al", 0.6223, 0.7671, 0.1175], ["Al", 0.527, 0.2764, 0.5497], ["O", 0.3941, 0.349, 0.4954], ["La", 0.0538, 0.6394, 0.9861], ["O", 0.8592, 0.2777, 0.1469], ["O", 0.6713, 0.7658, 0.9758], ["O", 0.0738, 0.7481, 0.571], ["O", 0.3829, 0.7436, 0.3206], ["Al", 0.485, 0.1609, 0.154], ["O", 0.5062, 0.6032, 0.8266], ["Al", 0.8817, 0.6526, 0.7721], ["Al", 0.3184, 0.4881, 0.0542], ["La", 0.1967, 0.1545, 0.2053], ["O", 0.1059, 0.9201, 0.2891], ["O", 0.4842, 0.8319, 0.1086], ["O", 0.3882, 0.0076, 0.6537], ["O", 0.1332, 0.8493, 0.9637], ["O", 0.0929, 0.0244, 0.0921], ["Al", 0.1208, 0.7939, 0.7094], ["Al", 0.3915, 0.8245, 0.4476], ["O", 0.7789, 0.2177, 0.7936], ["Al", 0.1046, 0.8365, 0.4406], ["O", 0.8873, 0.8353, 0.3298], ["Al", 0.8383, 0.2089, 0.6546], ["O", 0.0061, 0.9623, 0.4754], ["O", 0.2362, 0.3607, 0.0882], ["O", 0.8623, 0.5949, 0.2609], ["O", 0.7907, 0.5232, 0.4706], ["Al", 0.5764, 0.4641, 0.186], ["O", 0.4404, 0.4782, 0.2794], ["O", 0.2034, 0.3553, 0.3161], ["O", 0.4328, 0.1796, 0.0072], ["Al", 0.7871, 0.4553, 0.611], ["Al", 0.7241, 0.5897, 0.336], ["O", 0.8931, 0.5598, 0.6596], ["O", 0.6542, 0.3636, 0.5312], ["Al", 0.6828, 0.1003, 0.4522], ["O", 0.4581, 0.7803, 0.5779], ["O", 0.5762, 0.2986, 0.1315], ["O", 0.1512, 0.414, 0.57], ["O", 0.7481, 0.965, 0.8193], ["Al", 0.4067, 0.8623, 0.6956], ["Al", 0.9581, 0.7187, 0.2638], ["La", 0.3447, 0.7927, 0.9573], ["Al", 0.3945, 0.881, 0.2219], ["Al", 0.1568, 0.4368, 0.1935], ["Al", 0.2973, 0.4623, 0.5501], ["O", 0.7414, 0.7337, 0.7482], ["O", 0.2817, 0.5752, 0.9306], ["O", 0.3691, 0.516, 0.6711], ["La", 0.8613, 0.9352, 0.6148], ["Al", 0.7312, 0.8456, 0.3419], ["O", 0.3716, 0.042, 0.2008], ["O", 0.0777, 0.6998, 0.3608], ["Al", 0.9684, 0.9861, 0.3266], ["O", 0.1895, 0.0753, 0.8618], ["O", 0.2521, 0.8844, 0.494], ["O", 0.7447, 0.1081, 0.5913], ["O", 0.4529, 0.9387, 0.3675], ["O", 0.0244, 0.1505, 0.3265], ["Al", 0.1209, 0.8759, 0.1403], ["La", 0.083, 0.2389, 0.5008], ["O", 0.6237, 0.623, 0.1741], ["O", 0.2743, 0.8004, 0.7518], ["O", 0.6335, 0.3261, 0.9286], ["Al", 0.6653, 0.838, 0.8421], ["O", 0.4751, 0.4729, 0.054], ["O", 0.9641, 0.0662, 0.8792], ["Al", 0.7228, 0.284, 0.0655], ["La", 0.3642, 0.1622, 0.8035], ["O", 0.4106, 0.2322, 0.2748], ["O", 0.6012, 0.0858, 0.2202], ["O", 0.2883, 0.5581, 0.4357], ["O", 0.0267, 0.7078, 0.7945], ["O", 0.0086, 0.7631, 0.1317]]}, "run_times": ["r²SCAN and HSE06 on the channel's crystal in our DFT code (8 atoms): 8 s on 16 vCPUs (Intel Xeon).", "melt and quench of the insulator on the channel with PET-MAD, 10 runs (290 atoms): 1,241 to 2,202 s each on 16 vCPUs (AMD EPYC).", "r²SCAN relaxation of the stack in our DFT code, 10 runs (386 atoms): 205 to 325 s each on 16 vCPUs (AMD EPYC, Intel Xeon).", "melt, quench and vibrations of the glass with PET-MAD, on its energy's gradient, 6 runs (115 atoms): 4,424 to 4,764 s each on 4 vCPUs (AMD EPYC).", "r²SCAN relaxation of the glass in our DFT code, 6 runs (115 atoms): 152 to 346 s each on 16 vCPUs (Intel Xeon).", "levels of the glass in our DFT code, once with HSE06 and twice with dielectric-dependent PBE0, 6 runs (115 atoms): 181 to 581 s each on 16 vCPUs (AMD EPYC, Intel Xeon)."]}